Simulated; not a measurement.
{"formula": "Zr4AsP2", "space_group": "Cmcm", "property": "optical response and colour of a metal", "method": {"name": "r²SCAN", "program": "dft", "known_error": "In our tests on 21 metals, its reflectance near 633 nm missed the measured one by 4 percentage points in the median, but by 19 to 28 in copper, TiN and AuAl₂, and in an earlier test by 38 in VN."}, "notes": ["The spectrum is that of independent particles, without local fields or spin–orbit coupling. The free electrons' damping isn't calculated, but taken as 0.1 eV. The transitions between bands are smeared by 0.1 eV, and their lifetimes, which would smooth peaks and dips, are left out.", "A reflectance is a flat surface's at normal incidence, and the colour is that of its mirror reflection in daylight. They and ε are means over polarisations. The film is free-standing and has that mean ε, and the sunlight is AM1.5G. The sphere is far smaller than the wavelength, and a value for a range is a mean over photon energy.", "The lowest plasmon is taken as the first energy at which ε₁ rises through zero with an ε₂ under 2, or under 5 if that zero is sharp. The strongest peak of energy loss can lie far higher. Over 8 eV ε₁ often grazes zero, so the plasmon can be many eV wide, and another zero could have counted. Its energy hasn't been tested against measurement."], "structure": {"cell": {"a": 3.742, "b": 11.979, "c": 12.361}, "sites": [["Zr", "4a", 0, 0, 0], ["Zr", "4c", 0, 0.4418, 0.25], ["Zr", "8f", 0, 0.2719, 0.6201], ["As", "4c", 0, 0.1052, 0.25], ["P", "8f", 0, 0.3632, 0.0624]], "relaxed_in": "r²SCAN", "starting_structure": "a calculated one from the Alexandria database"}, "values": {"unscreened_plasma_energy_of_free_electrons_eV": 2.72, "least_unscreened_plasma_energy_over_polarisations_eV": 2.34, "polarisation_of_plasmon_and_onset": "along a", "lowest_plasmon_eV": 18.34, "interband_onset_eV": null, "reflectance_percent": {"450 nm": 42, "550 nm": 48, "633 nm": 52, "650 nm": 53}, "permittivity_at_633_nm": {"ε1": -0.87, "ε2": 17}, "interband_ε2": {"0.5 eV": 68, "0.75 eV": 53, "1 eV": 40, "1.25 eV": 28, "1.5 eV": 21, "2 eV": 17, "3 eV": 11, "5 eV": 9.7}, "plasmonic_quality_−ε1/ε2_at_633_nm": 0.05, "colour_CIELAB": {"L*": 75, "a*": 1, "b*": 7, "C*": 7}, "sunlight_absorbed_by_an_opaque_piece_percent": 45, "daylight_through_a_10_nm_film_percent": 30, "width_of_hyperbolic_range_eV": 0.0, "absorption_of_a_small_sphere_in_water_um2_per_um3": {"400 to 700 nm": 18, "700 to 1350 nm": 5.8}, "mean_interband_ε2_from_800_to_2500_nm": 41}, "ground_state": {"method": "r²SCAN", "program": "dft", "energy_above_hull_meV_per_atom": 100, "magnetic_order": "none"}, "notes_on_the_results": {"notes": ["The free electrons' plasma energy is 2.72 eV (3.3 along a, 2.4 along b and 2.3 along c). The plasmon is given for light polarised along a, where the crystal conducts best. That polarisation's ε₁ first rises through zero at 1.58 eV, but with an ε₂ of 18 that is too damped to count as a plasmon. The lowest zero that is sharp, or has little loss, is the plasmon at 18.34 eV.", "For light polarised along a, the ε₂ of the transitions between bands is already over 1 at 0.3 eV, the lowest energy that is looked at, so no onset is given. A clear window, in which it stays under 1 just above the plasmon, is looked for only where the plasmon lies under 5 eV.", "At 633 nm, depending on the polarisation, it reflects 50% along a, 53% along b and 54% along c, a contrast of 3 points by the unrounded values.", "The absorption of a small sphere of it in water has no strong, clear peak between 0.5 and 5 eV, but rises to 46 μm² per μm³ by 5 eV. The sphere's plasmon needs ε₁ near −3.5 and a small ε₂.", "From 5.46 eV to 6.17 eV, ε₁ is negative for one polarisation and positive for another, and that is the widest of several such stretches. But to count as hyperbolic it has to be larger in size than ε₂ in both, and no such range is 0.05 eV wide. Within that stretch it comes nearest at 5.55 eV, where ε is 0.84 + 9.3i along a, 0.20 + 8.4i along b and −1.1 + 12i along c."]}, "run_times": {"this_property": ["r²SCAN single point with independent-particle optics (14 atoms, 240 k-points, 120-point k-mesh for the optics, 195 bands, k·p interpolation between the k-points): 3.4 min on 4 vCPUs (Intel Xeon)."]}}